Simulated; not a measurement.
{"formula": "Mo2Co21B6", "space_group": "Fm-3m", "property": "a calculation that gave no result", "of": {"calculation": "the vibrations' shifts with pressure"}, "method": {"name": "the vibrations' shifts with pressure, for the crystal as relaxed in r²SCAN", "program": "dft"}, "notes": ["The remaining notes are on the crystal's structure and ground state.", "r²SCAN puts the magnetic metals Cr, Fe and Co too low in energy beside many of their compounds, so one that has been made can seem unstable, most of all where that element is among its competing phases.", "r²SCAN can give a metal moments that are too large, or that the real one lacks, and can choose the wrong order."], "structure": {"cell": {"a": 10.407}, "sites": [["Mo", "8c", 0.25, 0.25, 0.25], ["Co", "4a", 0, 0, 0], ["Co", "32f", 0.3819, 0.3819, 0.3819], ["Co", "48h", 0, 0.1712, 0.1712], ["B", "24e", 0.2749, 0, 0]], "relaxed_in": "r²SCAN", "starting_structure": "a calculated one from the Materials Project"}, "ground_state": {"method": "r²SCAN", "program": "dft", "energy_above_hull_meV_per_atom": 31, "magnetic_order": "ferromagnetic"}, "notes_on_the_results": {"notes": ["The force constants of the relaxed, squeezed and stretched cells couldn't all be had. The electrons, or their response, did not reach self-consistency."]}, "run_times": {"this_calculation": ["r²SCAN relaxation in a fixed cell, 3 runs (29 atoms, 7×7×7 k-mesh, spin-polarised): from 49 s (2 steps) to 53 s (3 steps) on 16 vCPUs (AMD EPYC), summing to 2.6 min.", "r²SCAN finite-difference Γ-point phonons with their ground state, with its SCF unconverged, 2 runs (29 atoms, 7×7×7 k-mesh, spin-polarised): 4.2 to 4.3 min each on 16 vCPUs.", "Together these used 3.0 vCPU-hours."]}}